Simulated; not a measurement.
{"formula": "CrGa2", "space_group": "P4/mmm", "property": "Bader charges", "method": {"name": "r²SCAN, with Bader's analysis of the density", "program": "our DFT code", "known_error": "In our tests on over 100 crystals, our DFT code's and VASP's mean charges of an element differed by 0.01 e in the median, and by about 0.3 e at most, in perchlorates, where our DFT code's match a calculation with all the electrons."}, "notes": ["A Bader charge is not an oxidation state: in a salt it's usually smaller, and in an alloy it also counts how the atoms share the space.", "Our own script averages the atoms' charges, and gives any maximum of the density on a bond between two like atoms of a non-metal or metalloid to those atoms.", "Electrons between the atoms, as in an electride, count as an atom's unless the density has a maximum there.", "The remaining notes are on the crystal's structure and ground state.", "r²SCAN puts the magnetic metals Cr, Fe and Co too low in energy beside many of their compounds, so one that has been made can seem unstable, most of all where that element is among its competing phases.", "r²SCAN can give a metal moments that are too large, or that the real one lacks, and can choose the wrong order.", "r²SCAN's large moments on Cr made several metals' volumes over 5% too large in our tests."], "structure": {"cell": {"a": 4.379, "c": 2.682}, "sites": [["Cr", "1a", 0, 0, 0], ["Ga", "2e", 0, 0.5, 0.5]], "relaxed_in": "r²SCAN", "starting_structure": "a calculated one from the Open Quantum Materials Database"}, "values": {"mean_charges_e": {"Cr": 0.45, "Ga": -0.22}, "mean_basin_volumes_Å3": {"Cr": 12.3, "Ga": 19.6}}, "ground_state": {"method": "r²SCAN", "program": "our DFT code", "energy_above_hull_meV_per_atom": 37, "magnetic_order": "antiferromagnetic"}, "run_times": {"this_property": ["Our DFT code, r²SCAN single point with Bader charges (6 atoms, 864 k-points, spin-polarised): 35 s on 4 vCPUs (AMD EPYC)."]}}